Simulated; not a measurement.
{"formula": "KSrNb2O6F", "space_group": "Immm", "property": "Seebeck coefficient against doping and temperature", "of": {"carriers": "holes"}, "method": {"name": "Boltzmann equation at a constant relaxation time, on HSE06's bands with spin–orbit coupling, as our own script fitted them to its levels and r²SCAN's", "program": "The DFT code and BoltzTraP2 26.3.1", "known_error": "In our only tests with gaps over 1 eV in r²SCAN, on three oxides and TiCoSb, whose gaps reach 2.2 eV, it fell short of all 14 measured coefficients, typically by a third. Our checks add no k-points between the lines that a note describes, so a value can occasionally be off by several times what they show, above all where many bands cross near an edge, as in a supercell."}, "notes": ["Each mass is that of one parabolic band with as many holes and the same conductivity or Seebeck coefficient.", "While one sign of carrier conducts, the coefficient depends on how the relaxation time changes with energy, and not on its length. The second set of values has scattering in proportion to the density of states, which in doped crystals missed measurements by more, nearly always falling short, and sometimes had the wrong sign.", "The highest power factor is sought among the dopings of 10¹⁷ to 10²¹ per cm³ that give the coefficient the carriers' own sign, and leave the Fermi level within 0.5 eV of the gap.", "Doping only moves the Fermi level in the static crystal's bands, which is crude at 10²¹ per cm³. Phonon drag and polarons are left out, and whether the crystal can be so doped or so heated isn't calculated.", "The remaining notes are on the crystal's structure and ground state.", "The gap in r²SCAN is typically 20 to 30% too narrow, by our tests."], "caution": "Some of these results are doubtful; see the notes after them.", "values": {"net_doping_per_cm3": [1e+18, 1e+19, 1e+20, 1e+21], "seebeck_coefficient_microvolt_per_K": {"300 K": [589, 391, 201, 52], "600 K": [671, 473, 277, 98], "900 K": [714, 516, 318, 130]}, "seebeck_coefficient_with_scattering_by_density_of_states_microvolt_per_K": {"300 K": [551, 353, 161, 48], "600 K": [640, 442, 250, 94], "900 K": [694, 496, 301, 124]}, "seebeck_coefficient_by_axis_microvolt_per_K": {"a": {"300 K": [588, 390, 200, 53], "600 K": [670, 472, 276, 95], "900 K": [712, 513, 316, 126]}, "b": {"300 K": [590, 392, 202, 51], "600 K": [672, 474, 278, 101], "900 K": [716, 518, 321, 133]}, "c": {"300 K": [null, null, null, null], "600 K": [null, null, null, null], "900 K": [null, null, null, null]}}, "conductivity_over_relaxation_time_1e18_per_ohm_m_s": {"300 K": [0.02, 0.2, 2.0, 18], "600 K": [0.019, 0.19, 1.9, 18], "900 K": [0.019, 0.19, 1.9, 18]}, "conductivity_over_relaxation_time_by_axis_1e18_per_ohm_m_s": {"a": {"300 K": [0.031, 0.31, 3.0, 28], "600 K": [0.029, 0.29, 2.9, 28], "900 K": [0.029, 0.29, 2.8, 28]}, "b": {"300 K": [0.029, 0.29, 2.9, 27], "600 K": [0.028, 0.28, 2.8, 27], "900 K": [0.028, 0.28, 2.8, 28]}, "c": {"300 K": [null, null, null, null], "600 K": [null, null, null, null], "900 K": [null, null, null, null]}}, "fermi_level_below_the_valence_band_top_eV": {"300 K": [-0.12, -0.06, 0.01, 0.16], "600 K": [-0.28, -0.17, -0.04, 0.16], "900 K": [-0.47, -0.29, -0.1, 0.15]}, "conductivity_mass_in_electron_masses": {"300 K": [1.4, 1.4, 1.4, 1.5], "600 K": [1.5, 1.5, 1.5, 1.5], "900 K": [1.5, 1.5, 1.5, 1.5]}, "seebeck_mass_in_electron_masses": {"300 K": [2.1, 2.1, 2.1, 1.7], "600 K": [2.0, 2.0, 2.0, 1.8], "900 K": [1.8, 1.8, 1.8, 1.7]}, "highest_power_factor_over_relaxation_time_1e10_W_per_m_K2_s": {"300 K": 8.9, "600 K": 20, "900 K": 32}, "doping_at_that_power_factor_per_cm3": {"300 K": 2e+20, "600 K": 4e+20, "900 K": 7e+20}, "seebeck_coefficient_at_that_power_factor_microvolt_per_K": {"300 K": 138, "600 K": 156, "900 K": 159}, "gap_of_these_bands_eV": 3.4}, "structure": {"cell": {"a": 3.861, "b": 7.682, "c": 22.413}, "sites": [["K", "4i", 0, 0, 0.2351], ["Sr", "2a", 0, 0, 0], ["Sr", "2d", 0.5, 0, 0.5], ["Nb", "8l", 0, 0.2529, 0.3929], ["O", "4i", 0, 0, 0.4091], ["O", "4j", 0.5, 0, 0.0794], ["O", "8l", 0, 0.248, 0.0847], ["O", "8l", 0, 0.2743, 0.3146], ["F", "4h", 0, 0.2321, 0.5]], "relaxed_in": "r²SCAN", "starting_structure": "a measured one from the Crystallography Open Database"}, "ground_state": {"method": "r²SCAN", "program": "dft", "energy_above_hull_meV_per_atom": 1, "magnetic_order": "none"}, "notes_on_the_results": {"notes": ["The bands are r²SCAN's, corrected by a fit to HSE06's own levels at 36 k-points. Near the edges the fit misses a point that is left out of it by about 1 meV, on average.", "The bands have a gap of 3.40 eV, against a gap of 2.41 eV in r²SCAN with spin–orbit coupling.", "Within 0.3 eV of their top, the valence bands have maxima at the zone-boundary point k = (0.5, 0, 0.5) (one valley) and at the zone-boundary point k = (0.5, 0, 0.5) (one valley, 0.06 eV lower). Here k is in the reciprocal axes of the conventional cell. Valleys with a barrier of under 15 meV between them count as one. Where two bands cross, the interpolation can make the crossing look like a valley.", "The sums count the calculated bands' states within 1.2 eV of the band edges, with BoltzTraP2's limit on the Fermi function's argument (fd._FD_XMAX) set to 60. For the second set, our script finds the mean squared velocity at each energy in bins of 0.005 meV, on up to eight randomly shifted k-meshes.", "BoltzTraP2 interpolated the bands from 449 k-points that symmetry leaves distinct, and misses further points near the edges by about 1 meV. The crystal's lattice planes lie up to 11.2 Å apart, so each k-point near a band edge was put on a line of 16 across the zone, at right angles to those planes. As a check, the sums were repeated with lines of half as many, and with a Fourier series that is smoother from one line to the next, each time with other random shifts. That changes the given tables of Seebeck coefficients and conductivities by 1% or less, with a coefficient's size taken as at least 86 μV/K and at most 500. Any that it changes by over 5%, or doesn't give, is null, as is an axis's coefficient wherever its conductivity is. So is any mass or power factor that rests on one, or itself changes by over 10%, or whose best doping isn't settled. The values along an axis are null wherever it conducts under 2% as well as the best, since the fit's errors of a few meV can exceed the bands' own dispersion along it.", "The values without an axis are for grains of all orientations side by side. It can conduct under 5% as well along c as it does at best, so the coefficient there is of little use."]}, "run_times": {"this_property": ["r²SCAN+SOC single point with band energies, 5 runs (22 atoms, 36 k-points): from 15 s (bands at 6 k-points) to 42 s (bands at 54 k-points) on 16 vCPUs (AMD EPYC), summing to 2.6 min.", "Gaussian-process model of a hybrid's correction to the bands, 3 runs: 1 to 2 s each on 4 vCPUs (AMD EPYC), summing to 4 s.", "HSE06+SOC single point with band energies, 3 runs (22 atoms, 15 k-points, light settings): from 59 s (bands at 9 k-points) to 60 s (bands at 12 k-points) on 32 vCPUs (AMD EPYC), summing to 3.0 min.", "r²SCAN+SOC single point with band energies, 4 runs (22 atoms, 36 k-points): from 92 s to 2.6 min (both of those: bands at 73 k-points) on 16 vCPUs (Intel Xeon), summing to 8.2 min.", "BoltzTraP2, band interpolation and Boltzmann transport, 3 runs (22 atoms, 8 bands): from 14 s (249 irreducible k-points) to 18 s (449 irreducible k-points) on 4 vCPUs (Intel Xeon), summing to 49 s.", "BoltzTraP2, band interpolation and search for valleys (22 atoms, 8 bands, 164 irreducible k-points): 3 s on 4 vCPUs (Intel Xeon).", "Together these used 4.5 vCPU-hours."]}}